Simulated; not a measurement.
{"formula": "Sc2Mo3O12", "space_group": "Pbcn", "property": "point defect", "of": {"defect": "Nb on Mo's site", "site": ["Mo", "8d", 0.1447, 0.3968, 0.3804]}, "method": {"name": "HSE06 supercell at one k-point, with the atoms held where r²SCAN left them after a search in PBEsol, and corrected for its size", "program": "VASP 6.6.1, with our DFT code for the band gap and the permittivities, and pydefect 0.10.1 for the correction", "known_error": "Only two deep acceptors' levels were checked, which were 0.06 and 0.13 eV deeper than measured."}, "notes": ["VASP then ran HSE06 on five of the defect's structures and on the perfect cell, with the atoms held. Those are the states that were stable in r²SCAN or might become so, with any other spin that lay lowest in PBEsol but that neither of the two could hold, and the hybrid hasn't tested any other charge. The valence-band top is the perfect cell's highest level, moved by r²SCAN's step from its k-point to the true top, and the gap of 5.1 eV is HSE06's by our DFT code.", "The remaining notes are on the crystal's structure and ground state.", "In a wide-gap oxide of Ti, V, Nb, Ta, Mo or W, the gap in r²SCAN is typically 0 to 15% below the measured edge of absorption, by our tests."], "caution": "Some of these results are doubtful; see the notes after them.", "values": {"stable_charges": null, "transition_levels": null}, "structure": {"cell": {"a": 13.296, "b": 9.591, "c": 9.686}, "sites": [["Sc", "8d", 0.119, 0.2492, 0.0349], ["Mo", "4c", 0, 0.9753, 0.25], ["Mo", "8d", 0.1447, 0.3968, 0.3804], ["O", "8d", 0.0275, 0.3231, 0.4225], ["O", "8d", 0.0592, 0.13, 0.8749], ["O", "8d", 0.0909, 0.0824, 0.1706], ["O", "8d", 0.1402, 0.4216, 0.9074], ["O", "8d", 0.1709, 0.3638, 0.2049], ["O", "8d", 0.2386, 0.3226, 0.4859]], "relaxed_in": "r²SCAN", "starting_structure": "a calculated one from the Materials Project"}, "ground_state": {"method": "r²SCAN", "program": "our DFT code", "energy_above_hull_meV_per_atom": 0, "magnetic_order": "none"}, "notes_on_the_results": {"notes": ["Charges from +3 to −1 were calculated, in a supercell of 68 atoms whose images lie 9.6 Å apart. There, at one mean-value k-point, away from Γ, VASP relaxed 19 defect structures with PBEsol, and then, with r²SCAN, the best at each charge that the defect held. A relaxation stops, often at its first step in the second functional, once it is predicted to gain under 4 meV more in the first or 8 meV in the second, and that gain is counted. One that runs out of steps may have up to 50 meV left. The size correction (after Kumagai and Oba) uses a static permittivity of 8.4 to 9.1 by axis. Of two sites it is on the one that is lowest at a charge of −1, by 0.04 eV in PBEsol. Its other charges were started only there, and on another site its levels may differ.", "Its levels in HSE06 aren't settled, since not every run finished soundly.", "Counting from the valence-band top, the study from r²SCAN's energies, in the same gap, has (+2/−1) at 1.38 eV.", "These further numbers aren't settled. By HSE06's own states, at +2, +1, 0 and −1, (+2/+1) lies 1.48 eV above the valence-band top, and (+1/−1) lies 1.51 eV above the valence-band top."]}, "run_times": {"this_property": ["Our DFT code, r²SCAN single point (68 atoms, 8 k-points): 30 s on 4 vCPUs (Intel Xeon 6975P-C).", "Our DFT code, HSE06 single point with band energies (68 atoms, 4 k-points, bands at 4 k-points): 8.2 min on 32 vCPUs (AMD EPYC).", "Our DFT code, r²SCAN single point with band energies (68 atoms, 3×3×3 k-mesh, bands at 4 k-points): 43 s on 4 vCPUs (AMD EPYC 9R45).", "Our DFT code, r²SCAN DFPT Γ-point phonons, permittivity and Born charges with their ground state (68 atoms, 8 k-points, further k-points of its own for the field's response): 12 s on one H100 GPU.", "pydefect, finite-size charge corrections, 23 runs: 2 to 3 s each on 4 vCPUs (AMD EPYC), summing to 49 s.", "Its runs, timed or not, include those on the perfect crystal, and the semilocal search for the defect's structures."]}}